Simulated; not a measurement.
{"formula": "Ru2HfSi", "space_group": "Fm-3m", "property": "self-trapping of a carrier as a small polaron", "of": {"carrier": "hole"}, "method": {"name": "r²SCAN supercell at one k-point, searched from several distortions in PBEsol, with the carrier's self-interaction avoided by taking its energy from an orbital of the distorted, neutral cell and its forces from a run with a twentieth of it", "program": "VASP 6.6.1, with our DFT code for the permittivities", "known_error": "In 34 cases in oxides and halides, of which only three were free holes, it agreed with measurement on whether a carrier traps itself."}, "notes": ["A starting distortion around a single atom was calculated for Ru and Si, and for no other element. Much of the valence-band top lies on Ru.", "The values leave out spin–orbit coupling.", "The remaining notes are on the crystal's structure and ground state.", "In an intermetallic compound, boride, carbide or silicide of a transition metal, the gap in r²SCAN can be too wide as well as too narrow."], "values": {"trapping_energy_eV": 0.0}, "structure": {"cell": {"a": 6.146}, "sites": [["Ru", "8c", 0.25, 0.25, 0.25], ["Hf", "4a", 0, 0, 0], ["Si", "4b", 0.5, 0.5, 0.5]], "relaxed_in": "r²SCAN", "starting_structure": "a calculated one from the Open Quantum Materials Database"}, "ground_state": {"method": "r²SCAN", "program": "our DFT code", "energy_above_hull_meV_per_atom": 0, "magnetic_order": "none"}, "notes_on_the_results": {"notes": ["The supercell has 52 atoms, and its images lie 9.7 Å apart. In that cell, at one mean-value k-point, away from Γ, VASP relaxed two starting distortions with PBEsol, in which none bound the hole, and then the likeliest of them with r²SCAN. In r²SCAN, at that k-point, the undistorted cell's highest filled orbital is 87% on Ru and 12% on Hf, counting only what lies within spheres about the atoms.", "No self-trapped hole was found. From the likeliest starting structure it spread too far to count as localised in both functionals, even when the forces that it exerts on the atoms were artificially increased. So the trapping energy is given as 0. A large polaron, wider than the cell, isn't ruled out."]}, "run_times": {"this_property": ["Our DFT code, r²SCAN single point (4 atoms, 6×6×6 k-mesh): 5 s on 4 vCPUs (Intel Xeon).", "Our DFT code, r²SCAN DFPT Γ-point phonons, permittivity and Born charges with their ground state (4 atoms, 9×9×9 k-mesh, 14×14×14 k-mesh for the density and further k-points of its own for the field's response): 35 s on 4 vCPUs (AMD EPYC)."]}}